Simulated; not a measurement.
{"formula": "Sb2O5", "space_group": "C2/c", "property": "relaxed structure and ground state", "method": {"name": "MS2", "program": "VASP 6.6.1", "in_general": "The crystal is relaxed with density functional theory in VASP, a plane-wave PAW code, using MS2, a meta-GGA functional, with spin. DFT starts from a learned potential's guess (PET-MAD or PET-OMat) where that lies near the starting structure, and from the starting structure too where the guess goes far. A few collinear magnetic orders are tried wherever a moment survives, and the relaxation keeps the starting symmetry unless such an order lowers it. All this is at 0 K, for perfectly ordered crystals, without zero-point energy, spin–orbit coupling, a Hubbard U or long-range dispersion forces. VASP gives the energies, forces and stresses, and our own optimiser moves the atoms and the cell, with the stress corrected for the finite cutoff. In our tests, runs on one structure settled in states up to 0.17 eV per atom apart, and volumes were up to 8% too small.", "caveats": ["This is the usual monoclinic Sb₂O₅. An early report has it as cubic."]}, "caution": "Some of these results are doubtful; see the notes after them.", "structure": {"cell": {"a": 12.716, "b": 4.816, "c": 5.454, "beta": 103.77}, "sites": [["Sb", "8f", 0.1378, 0.2408, 0.2809], ["O", "4e", 0, 0.4227, 0.25], ["O", "8f", 0.1018, 0.0871, 0.949], ["O", "8f", 0.2027, 0.4201, 0.6237]], "relaxed_in": "MS2", "starting_structure": "a measured one from the Crystallography Open Database", "before_relaxation": {"space_group": "C2/c", "cell": {"a": 12.646, "b": 4.782, "c": 5.425, "beta": 103.91}, "sites": [["Sb", "8f", 0.1378, 0.2409, 0.2798], ["O", "4e", 0, 0.4194, 0.25], ["O", "8f", 0.1029, 0.0853, 0.949], ["O", "8f", 0.2029, 0.4201, 0.6248]]}}, "values": {"volume_Å3_per_atom": 11.59, "density_g_per_cm3": 6.62, "formation_energy_eV_per_atom": -1.35, "band_gap_eV": 1.1, "least_direct_gap_eV": 1.14, "magnetic_order": "none"}, "measured": ["Measured at an unlisted temperature: a = 12.646 Å, b = 4.782 Å, c = 5.425 Å and β = 103.91° (Jansen, Acta Crystallographica B, 1979; COD 9011205). The relaxed volume is 1.9% larger. In the measured cell, the relaxed fractional coordinates put every atom within 0.02 Å of its measured place."], "notes_on_the_results": {"notes": ["Relaxed Sb₂O₅: space group C2/c, 14 atoms in the primitive cell, 11.59 Å³ per atom, 6.62 g/cm³", "Neighbours: Sb has 6 O at 1.91 to 2.12 Å [SbO₆ octahedron, uneven bonds, angles 77 to 96°]. O1 has 2 Sb at 1.93 Å (126° apart). O2 has 2 Sb at 1.91 and 1.93 Å (137° apart). O3 has 3 Sb (1 at 2.05, 1 at 2.10 and 1 at 2.12 Å). The shortest Sb–Sb distance is 3.26 Å.", "Formation energy: −1.350 eV per atom, from rhombohedral Sb (space group R-3m) and O₂ molecules.", "Magnetism: no moments survive from a start with parallel spins.", "Band gap (MS2): 1.10 eV, indirect, from a point near k = (0.24, 0, −0.14) to Γ. At their nearest, the two edges' k-points lie 0.18 Å⁻¹ apart. The least direct gap is 1.14 eV, at Γ. Here k is in the reciprocal axes of the conventional cell.", "With the PAW file Sb_sv_GW, MS2's forces can be rough on this run's grid, so the atoms' positions and the cell may be slightly off, and with them the gap and its edges' k-points."], "on_the_method": {"caveats": ["With the PAW file Sb_sv_GW, MS2's forces can be rough on this run's grid, so the atoms' positions and the cell may be slightly off, and with them the gap and its edges' k-points."]}}, "run_times": {"this_calculation": ["VASP, MS2 single point (14 atoms, 36 k-points, spin-polarised, light settings): 4.0 min on 4 vCPUs (AMD EPYC).", "VASP, MS2 single point (14 atoms, 120 k-points): 88 s on 16 vCPUs (AMD EPYC).", "The learned potential PET-OMat, finite-difference Hessian to precondition DFT's relaxation (14 atoms): 14 s on 4 vCPUs (AMD EPYC).", "VASP, MS2 relaxation (14 atoms, 36 k-points, 5 steps): 4.6 min on 16 vCPUs (AMD EPYC).", "VASP, MS2 single point with band energies (14 atoms, 60 k-points, bands at 150 k-points): 9.0 min on 16 vCPUs (AMD EPYC).", "Together these used 4.3 vCPU-hours."]}}